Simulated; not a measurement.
{"formula": "Tl2CaIrO6", "space_group": "P2_1/c", "property": "Bader charges", "method": {"name": "r²SCAN, with Bader's analysis of the density", "program": "our DFT code", "known_error": "In our tests on over 100 crystals, our DFT code's and VASP's mean charges of an element differed by 0.01 e in the median, and by about 0.3 e at most, in perchlorates, where our DFT code's match a calculation with all the electrons."}, "notes": ["A Bader charge is not an oxidation state: in a salt it's usually smaller, and in an alloy it also counts how the atoms share the space.", "Our own script averages the atoms' charges, and gives any maximum of the density on a bond between two like atoms of a non-metal or metalloid to those atoms.", "Electrons between the atoms, as in an electride, count as an atom's unless the density has a maximum there.", "The values leave out spin–orbit coupling.", "The remaining notes are on the crystal's structure and ground state.", "Without a U, r²SCAN can turn an insulating oxide or halide with moments into a metal.", "The magnetic orders were compared without spin–orbit coupling, which is strong on Ir, and can change which is lowest.", "r²SCAN can give a metal moments that are too large, or that the real one lacks, and can choose the wrong order."], "structure": {"cell": {"a": 5.641, "b": 5.746, "c": 9.822, "beta": 124.25}, "sites": [["Tl", "4e", 0.2202, 0.0457, 0.7395], ["Ca", "2a", 0, 0, 0], ["Ir", "2d", 0.5, 0, 0.5], ["O", "4e", 0.1642, 0.1861, 0.4416], ["O", "4e", 0.2467, 0.7304, 0.4215], ["O", "4e", 0.4024, 0.0667, 0.2781]], "relaxed_in": "r²SCAN", "starting_structure": "a calculated one from the Alexandria database"}, "values": {"mean_charges_e": {"Tl": 1.37, "Ca": 1.6, "Ir": 2.03, "O": -1.06}, "mean_basin_volumes_Å3": {"Tl": 17.7, "Ca": 11.3, "Ir": 11.1, "O": 12.3}}, "ground_state": {"method": "r²SCAN", "program": "our DFT code", "energy_above_hull_meV_per_atom": 32, "magnetic_order": "ferromagnetic"}, "run_times": {"this_property": ["Our DFT code, r²SCAN single point with Bader charges (20 atoms, 480 k-points, spin-polarised): 2.0 min on 16 vCPUs (Intel Xeon)."]}}